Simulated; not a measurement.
{"formula": "Sr3Rh4Bi4", "space_group": "I-43m", "property": "relaxed structure and formation energy", "method": {"name": "r²SCAN+rVV10", "program": "dft", "known_error": "On compounds with a large volume per atom in our tests, it missed measured formation enthalpies by 0.06 eV per atom and volumes by 1.7% on average. Its competing phases and elements may have used any of our builds. Put on one zero, their energies agreed within 0.13 meV per atom in nine of ten, but about one magnetic run in fifty ended in another state."}, "notes": ["A learned potential took the relaxation's first steps, and DFT finished it. No distortion of lower symmetry was looked for, except any that an order of spins or orbitals brings, so the crystal may be unstable against one.", "The values with spin–orbit coupling rest on a further run, with no atom moved and the spins started along c. All the others leave it out. In our tests on four compounds of Pb, formation energies lay 0.12 eV per atom below measured enthalpies on average without the coupling, and 0.03 below with it.", "The hull is built from a list of measured and predicted phases of these elements, in the same method. Most of those were relaxed by a learned potential and then loosely by DFT, which in a few left the potential's cell as it was.", "In our tests the cohesive energies of 22 transition metals missed by 0.4 eV per atom on average, and a compound carries its elements' errors in proportion.", "Without spin–orbit coupling, which lowers free atoms of Tl, Pb, Bi and Po, the cohesive energy is too high.", "The states at the Fermi level are averaged over about 0.1 eV.", "The formation energy is relative to fcc Sr (ferromagnetic in r²SCAN+rVV10, unlike the real metal; the moments lower that metal by about 8 meV per Sr atom), fcc Rh and rhombohedral Bi.", "Our list of phases has no other structure of this formula, so none was compared.", "The magnetic orders were compared without spin–orbit coupling, which is strong on Rh, and can change which is lowest.", "r²SCAN+rVV10 can give a metal moments that are too large, or that the real one lacks, and can choose the wrong order."], "values": {"formation_energy_eV_per_atom": -0.5, "energy_above_hull_meV_per_atom": 99, "cohesive_energy_eV_per_atom": 4.07, "band_gap_eV": 0.0, "states_at_fermi_level_per_eV_per_atom": 0.42, "unenhanced_sommerfeld_coefficient_mJ_per_K2_per_mol_of_atoms": 0.99, "density_g_per_cm3": 8.86, "volume_Å3_per_atom": 25.74, "magnetic_order": "ferromagnetic", "kind_of_order_is_decided_in_this_method": true, "net_moment_μB_per_formula_unit": 1.96, "formation_energy_with_spin_orbit_eV_per_atom": -0.463, "band_gap_with_spin_orbit_eV": 0.0, "states_at_fermi_level_with_spin_orbit_per_eV_per_atom": 0.57, "dimensions_of_bonding": 3, "is_polar": false, "nearest_neighbours_Å": {"Rh–Bi": 2.62, "Sr–Bi": 3.4}, "neighbours": {"Sr": "8 Bi (4 at 3.40 and 4 at 3.95 Å), 4 Rh at 3.43 Å and 4 Sr at 4.14 Å", "Rh": "4 Bi (1 at 2.62 and 3 at 2.73 Å), 3 Rh at 2.95 Å and 3 Sr at 3.43 Å", "Bi": "4 Rh (1 at 2.62 and 3 at 2.73 Å) and 6 Sr (3 at 3.40 and 3 at 3.95 Å)"}, "lowest_mixture_of_other_formulas": [{"formula": "Sr4Bi3", "space_group": "Pbam", "share_of_atoms": 0.477, "formation_energy_eV_per_atom": -1.121, "structure_is_by_analogy": true}, {"formula": "RhBi", "space_group": "P6_3/mmc", "share_of_atoms": 0.318, "formation_energy_eV_per_atom": -0.202, "structure_is_from": "the Materials Project"}, {"formula": "Rh", "share_of_atoms": 0.204}], "energy_above_that_mixture_meV_per_atom": 99}, "structure": {"cell": {"a": 8.274}, "sites": [["Sr", "6b", 0, 0.5, 0.5], ["Rh", "8c", 0.1262, 0.1262, 0.1262], ["Bi", "8c", 0.3089, 0.3089, 0.3089]], "relaxed_in": "r²SCAN+rVV10", "before_relaxation": {"source": "a calculated one from the Alexandria database", "space_group": "I-43m", "cell": {"a": 8.38}, "sites": [["Sr", "6b", 0, 0.5, 0.5], ["Rh", "8c", 0.127, 0.127, 0.127], ["Bi", "8c", 0.3094, 0.3094, 0.3094]]}}, "notes_on_the_results": {"notes": ["The Sr₄Bi₃ in the mixture lies 22 meV per atom below a measured form, which is in space group I-43d (COD 4344124)."]}, "run_times": {"relaxation_and_ground_state": ["The learned potential PET-MAD, first guess at the structure, which DFT may not use (11 atoms): 11 s on 4 vCPUs (Intel Xeon).", "r²SCAN+rVV10 single point, 3 runs (11 atoms): from 15 s (6×6×6 k-mesh, light settings) to 35 s (6×6×6 k-mesh, spin-polarised, light settings) on 4 vCPUs (Intel Xeon), summing to 69 s.", "r²SCAN+rVV10 single point, 7 runs (spin-polarised): from 8 s (11 atoms, 7×7×7 k-mesh) to 44 s (22 atoms, 256 k-points) on 16 vCPUs, summing to 2.3 min.", "r²SCAN+rVV10 relaxation (11 atoms, 5×5×5 k-mesh, spin-polarised, 4 steps): 18 s on 16 vCPUs (Intel Xeon).", "r²SCAN+rVV10 single point with band energies, 3 runs (11 atoms, 8×8×8 k-mesh, spin-polarised): from 12 s (bands at 16 k-points) to 33 s (bands at 47 k-points) on 16 vCPUs, summing to 63 s.", "r²SCAN+rVV10 single point with density of states (11 atoms, 4×4×4 k-mesh, 8×8×8 k-mesh for the density of states, spin-polarised): 9 s on 16 vCPUs (AMD EPYC).", "r²SCAN+rVV10+SOC single point with density of states (11 atoms, 4×4×4 k-mesh, 8×8×8 k-mesh for the density of states): 27 s on 16 vCPUs (AMD EPYC).", "Together these used 73 vCPU-minutes."]}}